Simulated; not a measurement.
{"property": "core-level binding energies and their shifts (XPS)", "surface": "bare GaN(10-10)", "species": "W(CO)6 (hexacarbonyltungsten), adsorbed whole. 1 of its C is bonded to 1 N of the surface; its W is bonded to 1 Ga of the surface; 1 of its O is bonded to 1 Ga of the surface.", "structure_from": "r²SCAN+rVV10 in our DFT code relaxed it, after a search with a learned potential. It's the lowest structure found in which the adsorbate stays whole, but the search also met a lower product of a reaction. In that functional it lies at -2.23 eV from the clean slab and the free adsorbate.", "series": ["Core levels after adsorption of compounds of W on bare GaN(10-10), changing the ligands", "Core levels after adsorption of W(CO)6 on the bare nonpolar faces of hexagonal semiconductors, changing the compound"], "slab": "The slab was cut from the bulk crystal, with 4 bilayers and a bare, relaxed back. The lowest 2 are held. Here its cell has 48 Ga, 48 N, W, 6 C and 6 O in all, on 0.99 nm², which makes 1.01 of the added species per nm².", "definition": "A binding energy is the energy that takes one electron out of that atom's core shell, with the other electrons relaxed and the nuclei held, as in the main line of an X-ray photoelectron spectrum (XPS). It counts from the clean face's vacuum level, with the substrate's own lines held where they are on the clean face, as spectra are aligned in practice. A measured spectrum counts from the sample's Fermi level, and so lies several eV lower, so it's the distances between the lines here, the substrate's included, that compare with one. A shift is this line less the other, so that a positive one is a higher binding energy. Its initial-state part is the change in the depth of the shell's Kohn–Sham level without a hole, and its final-state part is the rest, which is negative where the hole is better screened. Satellites, multiplets and vibrations are left out.", "method": "Plane-wave PAW DFT in VASP 6.6.1, in r²SCAN, HSE06 and PBEsol, all on that one structure, with a cutoff of 450 eV, real-space projectors, Gaussian smearing of 0.05 eV, the Γ point, and the Coulomb kernel cut off across the vacuum. The PAW files are Ga_d, N_GW, W_sv_GW, C and O. Each energy is the difference of two self-consistent total energies, with and without the hole (ΔSCF). The hole is spherical and has no spin, and the rest of the core is frozen. The runs have no spin. The electron leaves the slab. Our own classical correction turns the thin slab, with a hole in every cell, into a thick solid with one hole. It treats the hole as a charge in a layered dielectric (after Komsa and Pasquarello, Phys. Rev. Lett. 110, 095505, 2013), whose permittivity is the slab's own answer to a field in r²SCAN. With a hole the bands' fillings are held, with few or no empty bands, so VASP's warnings of too few bands and of their order are expected. The energy is minimised until a step gains under 3 meV, or for at most 16 steps (twice, if those still gain over 30), in PBEsol from the ground state's orbitals, and then in each other functional from the last one's. That aims at the state which grows out of the ground state, though where the hole pulls an empty level down, electrons can drift into it. Charges are Bader's, from critic2, and count the hole's own. They're only a rough guide to a shift, since a hole makes its atom's basin swell, and the border between two atoms of one element moves easily. So a species' gain of Bader electrons overstates what the hole draws from the slab, most of all where its atom is bonded to the surface. A bond here is a distance within about 0.4 Å of the sum of two covalent radii.", "scale": "The calculation gives only differences, so each functional is made to match one measured line of each element, which no shift depends on: W 4f7/2 at 31.4 eV from the Fermi level in tungsten (as given by the X-Ray Data Booklet), with HSE06 made to match r²SCAN on a smaller cell of it; O 1s at 539.9 eV in H2O gas (as given by Ozaki et al., 2016); C 1s at 290.84 eV in CH4 gas (as given by Wang and Chong, 2025); Ga 2p3/2 at 1116.4 eV from the Fermi level in gallium (as given by the X-Ray Data Booklet), with HSE06 made to match r²SCAN on GaMe3 gas instead; N 1s at 405.52 eV in NH3 gas (as given by Jana and Herbert, 2023). ", "known_errors": "Our lab check was on OH, water and small molecules on oxides, half of them on TiO₂. r²SCAN missed 14 measured shifts between two lines of one element in one sample by 0.30 eV on average, or 11% of their mean size (HSE06 by 0.31 eV and PBEsol by 0.29 eV), and by 1.1 at most, and had the right sign in 14 of the 14 of 0.2 eV or more. It missed 4 distances between lines of unlike elements by 0.34 eV on average, or 0.16% (HSE06 by 0.26 eV and PBEsol by 0.53 eV), and by 0.5 at most. That met our own marks. It had no case like this one, with such a species on this sort of substrate, so these values' errors may be larger. A transition metal's own line in a compound is less sure: r²SCAN missed 6 measured shifts of Ti, Cr, Fe and Co between gases by 0.45 eV on average, or 18% (HSE06 by 0.30 eV). The scale of W and Ga is set in a metallic crystal, and carries over to other materials less well. On such scales r²SCAN's binding energies of gases were off from measurements by -0.1 to +0.1 eV for Sn, -1.2 to -0.3 eV for Ti, -1.1 to -0.3 eV for Cr, +0.3 to +0.4 eV for Fe and +0.2 to +0.9 eV for Co (at most 0.3%), and no other element was tested. A distance between such a line and another element's has that error too, and shifts between like compounds should be surer. On the molecules by which we chose the PAW files, r²SCAN's shifts differed on average from those of all-electron PySCF, whose whole core relaxes, by 0.07 eV for W (1%; 4 molecules; 0.03 eV in the final-state part alone), 0.03 eV for O (2%; 8 molecules; 0.05 eV in the final-state part alone), 0.05 eV for C (1%; 10 molecules; 0.03 eV in the final-state part alone), 0.04 eV for Ga (2%; 4 molecules; 0.29 eV in the final-state part alone) and 0.04 eV for N (1%; 8 molecules; 0.02 eV in the final-state part alone). In tests on a few insulators and semiconductors, a line moved by 0.03 eV on average and 0.16 at most with the holes twice as far apart, at the same coverage (21 holes, in PBEsol); by 0.03 eV on average and 0.10 at most with a thicker slab (9 holes, in PBEsol); by 0.01 eV on average and 0.08 at most with a finer k-mesh (15 holes, in PBEsol); by 0.03 eV on average and 0.13 at most with a cutoff of 600 eV and exact projectors (9 holes, in r²SCAN). Between our thin slabs of one compound, the distance of the substrate's own lines from each other varies by up to about 0.4 eV (0.7 in SrTiO₃). No shift of a surface species from a free molecule was checked against measurements, and such a one also has the error of the face's vacuum level. The lines are for this coverage, and include the field of the species in the other cells. In three PBEsol tests outside metals, a quarter of the coverage moved a line by 0.14 to 0.37 eV, or 14 to 27% of the species' change to the vacuum level. A line also depends on its structure: bonds 0.02 Å shorter moved one molecule's Hf 4f by 0.22 eV.", "substrate": {"about": "Its own lines are of a hole on one atom near the clean slab's middle, which is only 5 Å under its outermost atoms, moved by their initial-state shifts to the mean of that element's atoms there.", "binding_energy_eV": {"Ga 2p3/2": {"r²SCAN": 1121.56, "HSE06": 1121.52, "PBEsol": 1121.49}, "N 1s": {"r²SCAN": 401.79, "HSE06": 401.79, "PBEsol": 402.08}}, "electronic_permittivity_in_the_slab's_middle_in_r²SCAN": 5.9, "change_of_the_vacuum_level_from_the_clean_face's_in_r²SCAN_eV": -0.29}, "lines": [{"line": "W 4f7/2", "atom": "W1", "which_is": "W in W(CO)6, bonded to 6 C, and to Ga of the surface", "atoms_like_it_with_itself": 1, "bond_lengths_ang": {"C": [2.0, 2.0, 2.03, 2.08, 2.08, 2.26], "surface Ga": [2.98]}, "height_over_the_clean_face's_outermost_heavy_atom_ang": 2.8, "binding_energy_eV": {"r²SCAN": 37.22, "HSE06": 37.02, "PBEsol": 37.12}, "in_r²SCAN": {"bader_charge_without_and_with_the_hole_e": [1.53, 1.23], "species'_gain_of_bader_electrons_with_the_hole": 0.32, "correction_for_the_hole's_images_already_included_eV": 3.69}}, {"line": "O 1s", "atom": "O2", "which_is": "O in W(CO)6, bonded to C, and to Ga of the surface", "atoms_like_it_with_itself": 1, "bond_lengths_ang": {"C": [1.27], "surface Ga": [2.05]}, "height_over_the_clean_face's_outermost_heavy_atom_ang": 1.4, "binding_energy_eV": {"r²SCAN": 536.89, "HSE06": 536.83, "PBEsol": 536.96}, "in_r²SCAN": {"bader_charge_without_and_with_the_hole_e": [-1.23, -0.75], "species'_gain_of_bader_electrons_with_the_hole": 0.36, "correction_for_the_hole's_images_already_included_eV": 3.49}}, {"line": "C 1s", "atom": "C3", "which_is": "C in W(CO)6, bonded to O and W, and to N of the surface", "atoms_like_it_with_itself": 1, "bond_lengths_ang": {"O": [1.27], "W": [2.26], "surface N": [1.38]}, "height_over_the_clean_face's_outermost_heavy_atom_ang": 1.2, "doubt": "Its energy was slow to settle, probably as electrons drifted into a level that the hole pulls down. So every functional's value may include some or all of that transfer, and a measured line may be split, or lie higher. ", "binding_energy_eV": {"r²SCAN": 291.8, "HSE06": 292.11, "PBEsol": 291.84}, "in_r²SCAN": {"bader_charge_without_and_with_the_hole_e": [1.04, 0.11], "species'_gain_of_bader_electrons_with_the_hole": 0.93, "correction_for_the_hole's_images_already_included_eV": 3.5}}, {"line": "O 1s", "atom": "O4", "which_is": "O in W(CO)6, bonded to C", "atoms_like_it_with_itself": 3, "bond_lengths_ang": {"C": [1.17]}, "height_over_the_clean_face's_outermost_heavy_atom_ang": 2.0, "binding_energy_eV": {"r²SCAN": 538.5, "HSE06": 538.48, "PBEsol": 538.48}, "in_r²SCAN": {"bader_charge_without_and_with_the_hole_e": [-1.19, -0.74], "species'_gain_of_bader_electrons_with_the_hole": 0.26, "range_of_the_like_atoms'_initial-state_shifts_from_this_one_eV": [-0.2, 0.0], "correction_for_the_hole's_images_already_included_eV": 3.64}}, {"line": "O 1s", "atom": "O5", "which_is": "O in W(CO)6, bonded to C", "atoms_like_it_with_itself": 2, "bond_lengths_ang": {"C": [1.14]}, "height_over_the_clean_face's_outermost_heavy_atom_ang": 3.9, "rerun": "So r²SCAN and HSE06 were run again from r²SCAN's own ground state, which stops sooner, with less of that transfer, and those are the values here. Where a transfer is real, the first value may be the better one. PBEsol's correction for the images takes the new dipole too. At first r²SCAN gave 539.09 eV.", "doubt": "Its energy was slow to settle, probably as electrons drifted into a level that the hole pulls down. So every functional's value may include some or all of that transfer, and a measured line may be split, or lie higher. ", "binding_energy_eV": {"r²SCAN": 539.25, "HSE06": 539.35, "PBEsol": 539.15}, "in_r²SCAN": {"bader_charge_without_and_with_the_hole_e": [-1.12, -0.67], "species'_gain_of_bader_electrons_with_the_hole": 0.3, "correction_for_the_hole's_images_already_included_eV": 3.75}}, {"line": "C 1s", "atom": "C6", "which_is": "C in W(CO)6, bonded to O and W", "atoms_like_it_with_itself": 5, "bond_lengths_ang": {"O": [1.17], "W": [2.0]}, "height_over_the_clean_face's_outermost_heavy_atom_ang": 2.2, "doubt": "Its energy was slow to settle, probably as electrons drifted into a level that the hole pulls down. So every functional's value may include some or all of that transfer, and a measured line may be split, or lie higher. ", "binding_energy_eV": {"r²SCAN": 291.98, "HSE06": 292.37, "PBEsol": 291.97}, "in_r²SCAN": {"bader_charge_without_and_with_the_hole_e": [0.7, 0.1], "species'_gain_of_bader_electrons_with_the_hole": 0.35, "range_of_the_like_atoms'_initial-state_shifts_from_this_one_eV": [-0.2, 0.18], "correction_for_the_hole's_images_already_included_eV": 3.64}}, {"line": "Ga 2p3/2", "atom": "Ga7", "which_is": "surface Ga bonded to 3 N, and to W of the species", "atoms_like_it_with_itself": 1, "bond_lengths_ang": {"N": [1.9, 1.91, 1.96], "species W": [2.98]}, "height_over_the_clean_face's_outermost_heavy_atom_ang": 0.0, "binding_energy_eV": {"r²SCAN": 1122.52, "HSE06": 1122.55, "PBEsol": 1122.4}, "shifts": [{"from": "the substrate's own line", "eV": {"r²SCAN": 0.96, "HSE06": 1.04, "PBEsol": 0.91}, "initial-state_part_in_r²SCAN_eV": 1.18, "final-state_part_in_r²SCAN_eV": -0.22}], "in_r²SCAN": {"bader_charge_without_and_with_the_hole_e": [1.48, 1.6], "correction_for_the_hole's_images_already_included_eV": 3.44}}, {"line": "N 1s", "atom": "N8", "which_is": "surface N bonded to 3 Ga, and to C of the species", "atoms_like_it_with_itself": 1, "bond_lengths_ang": {"Ga": [1.96, 2.0, 2.0], "species C": [1.38]}, "height_over_the_clean_face's_outermost_heavy_atom_ang": -0.1, "binding_energy_eV": {"r²SCAN": 402.9, "HSE06": 402.91, "PBEsol": 403.12}, "shifts": [{"from": "the substrate's own line", "eV": {"r²SCAN": 1.11, "HSE06": 1.12, "PBEsol": 1.04}, "initial-state_part_in_r²SCAN_eV": 0.81, "final-state_part_in_r²SCAN_eV": 0.3}], "in_r²SCAN": {"bader_charge_without_and_with_the_hole_e": [-1.51, -1.32], "correction_for_the_hole's_images_already_included_eV": 3.44}}, {"line": "Ga 2p3/2", "atom": "Ga9", "which_is": "surface Ga bonded to 3 N, and to O of the species", "atoms_like_it_with_itself": 1, "bond_lengths_ang": {"N": [1.86, 1.94, 1.94], "species O": [2.05]}, "height_over_the_clean_face's_outermost_heavy_atom_ang": 0.0, "binding_energy_eV": {"r²SCAN": 1121.99, "HSE06": 1122.0, "PBEsol": 1121.89}, "shifts": [{"from": "the substrate's own line", "eV": {"r²SCAN": 0.43, "HSE06": 0.49, "PBEsol": 0.4}, "initial-state_part_in_r²SCAN_eV": 0.25, "final-state_part_in_r²SCAN_eV": 0.18}], "in_r²SCAN": {"bader_charge_without_and_with_the_hole_e": [1.65, 1.95], "correction_for_the_hole's_images_already_included_eV": 3.34}}], "agreement_of_the_functionals": {"shifts_whose_sign_they_agree_on": 3, "shifts_whose_sign_they_disagree_on": 0, "their_mean_span": "0.10 eV, or 12% of the shifts' mean size"}, "clean_face's_top_atoms'_binding_energies_in_r²SCAN_eV": ["N bonded to 3 Ga, 0.0 Å deep: 400.98", "Ga bonded to 3 N, 0.3 Å deep: 1122.21", "Ga bonded to 4 N, 0.8 Å deep: 1121.22", "N bonded to 4 Ga, 0.9 Å deep: 402.21"], "structure": {"about": "In Å, with z along the outward normal. The atoms with lines are numbered, and the rest of the species and the slab's nearest atoms follow.", "cell_ang": [[10.845, 0.0, 0.0], [-4.937, 9.095, 0.0], [0.0, 0.0, 25.0]], "atoms": ["W1 0.00 0.00 0.00", "O2 -1.36 2.50 -1.40", "C3 -0.76 1.40 -1.61", "O4 -1.56 -2.60 -0.88", "O5 -2.94 0.77 1.07", "C6 1.90 -0.17 -0.60", "Ga7 0.40 -0.74 -2.86", "N8 -0.54 0.98 -2.90", "Ga9 -2.04 3.74 -2.89", "C 0.64 1.85 0.71", "O 0.96 2.88 1.05", "C 0.55 -1.00 1.68", "O 0.85 -1.53 2.65", "O 3.03 -0.11 -0.89", "C -1.90 0.48 0.72", "C -0.90 -1.68 -0.60", "N -2.92 5.38 -2.80", "N 2.11 -0.64 -3.70", "N -0.62 -2.11 -3.70", "N -0.31 3.94 -3.76", "N -3.14 2.41 -3.76", "Ga 0.68 2.31 -3.78", "Ga -2.31 0.68 -3.78", "Ga 3.16 0.81 -3.03", "Ga -2.40 -2.22 -3.03", "Ga -1.88 6.72 -3.61", "Ga -4.61 5.23 -3.61", "N 0.90 1.65 -5.59", "N -1.88 0.14 -5.59", "Ga -0.67 4.53 -5.61", "Ga 1.82 -0.07 -5.59", "Ga -0.94 -1.57 -5.59", "Ga -3.44 3.02 -5.61", "N 2.29 2.40 -2.84", "N -3.26 -0.61 -2.84", "Ga 0.69 5.40 -3.10", "Ga -4.91 2.37 -3.10", "N -0.17 6.97 -2.84", "N -5.76 3.94 -2.84", "N 2.48 5.44 -3.71"]}, "run_times": ["the ground state of a slab in VASP, in PBEsol and then r²SCAN and then HSE06, with its answer to a field (109 atoms): 2,113 s on 16 vCPUs (Intel Xeon).", "a core hole of a slab in VASP, in PBEsol and then r²SCAN and then HSE06, 9 runs (109 atoms): 1,568 to 2,136 s each on 16 vCPUs (AMD EPYC, Intel Xeon).", "a core hole of a slab in VASP, in r²SCAN and then HSE06 (109 atoms): 2,040 s on 16 vCPUs (AMD EPYC)."]}